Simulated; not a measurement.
{"formula": "AgPSe2", "space_group": "P2_12_12_1", "property": "band gap under pressure", "method": {"name": "r²SCAN+rVV10, from cells of slightly less and more volume with the shape and atoms relaxed, at 0 K", "program": "dft", "known_error": "In our tests of r²SCAN on nine mostly stiff crystals without moments, the gap's dE/d ln V was on average 1.0 eV from the measured one and its dE/dP 7 meV per GPa, though a soft crystal's error per GPa can be many times that."}, "notes": ["The remaining notes are on the crystal's structure and ground state.", "r²SCAN+rVV10 puts Cu's and Ag's filled d levels too high, so such a compound's gap is typically 0.6 to 1.1 eV too narrow, and can close."], "caution": "The crystal's structure or ground state is in some doubt; see the notes after the results.", "values": {"gap_slope_with_pressure_meV_per_GPa": null, "gap_slope_with_log_volume_eV": null, "least_direct_gap_slope_with_log_volume_eV": null, "hydrostatic_bulk_modulus_GPa": null}, "structure": {"cell": {"a": 4.744, "b": 6.946, "c": 12.394}, "sites": [["Ag", "4a", 0.0852, 0.0732, 0.3229], ["P", "4a", -0.0296, 0.8025, 0.6015], ["Se", "4a", 0.1618, 0.047, 1.0067], ["Se", "4a", 0.1666, 0.632, 0.7378]], "relaxed_in": "r²SCAN+rVV10", "starting_structure": "a calculated one from the Alexandria database"}, "ground_state": {"method": "r²SCAN+rVV10", "program": "dft", "energy_above_hull_meV_per_atom": 117, "band_gap_eV": 1.33, "magnetic_order": "none"}, "notes_on_the_results": {"notes": ["Under pressure the structure rearranges, with atoms moving by up to 0.15 Å, so the numbers that follow may be far off, and don't count as results. With 2% less and more volume (steps of 0.02 in ln V), and the shape and atoms relaxed, the pressure changes by +0.09 and −0.16 GPa, which is a bulk modulus of 6.2 GPa. Each 1% of volume changes a by 0.18%, b by 0.86% and c by −0.03%. The r²SCAN+rVV10 gap changes by −61 meV when squeezed and by +55 meV when stretched, so dE/d ln V is 2.91 eV and dE/dP is −473.6 meV per GPa. The least direct gap changes by −86 meV when squeezed and by +76 meV when stretched. Those make no single slope. The squeezed side alone gives a dE/d ln V of 4.32 eV and the stretched side 3.80, and neither counts as a result.", "The remaining notes are on the crystal's structure and ground state.", "The crystal's relaxation moved far from the starting structure."]}, "run_times": {"this_property": ["r²SCAN+rVV10 relaxation in a fixed cell, 8 runs (16 atoms, 96 k-points): from 21 s (4 steps) to 84 s (6 steps) on 16 vCPUs, summing to 6.9 min.", "r²SCAN+rVV10 single point with band energies, 3 runs (16 atoms, 24 k-points): from 10 s (bands at 27 k-points) to 11 s (bands at 30 k-points) on 16 vCPUs (AMD EPYC), summing to 31 s.", "Together these used 2.0 vCPU-hours."]}}